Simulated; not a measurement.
{"material": "Sc₃Si₅ on CdTe(001)", "family": "semiconductors under one contact", "design": {"semiconductor": "CdTe", "face": "(001)", "contact": "Sc3Si5"}, "name": "Sc₃Si₅ on CdTe(001)", "semiconductor": "CdTe", "semiconductor_face": "(001)", "contact": "Sc3Si5", "contact_structure": "AlB₂ type with ordered vacancies", "contact_space_group": "P-62m", "spin": "none, so any magnetic order is left out", "terminating_element": null, "segregated_element": null, "method": "Periodic cells of alternating semiconductor and contact, each with two interfaces and its own orientation of the contact, which takes the strain. The learned potential PET-MAD chose each cell's endings and arrangement. Our DFT code then relaxed all but the semiconductor's middle in r²SCAN (PAW, 480 eV). A barrier joins r²SCAN's Fermi level to the bulk's HSE06 band edges through the electrostatic potential in that middle, with spin–orbit coupling in the valence edge. It and the interface energy are means of the cell's two interfaces. The interface energy is against the bulk semiconductor and the strained contact, whose strain energy is the learned potential's, at the chemical potentials given, which are in the middle of any range that is left free, and against the pure element for any added atoms. That with no reservoir has each cell at the potentials that favour it least, of those that the two crystals allow. A relaxation has settled once its forces are under 0.12 eV/Å and the next step promises under 0.03 eV, or once they are under 0.35 eV/Å and two steps have gained under 0.03 eV.", "check_against_measurements": {"summary": "The calculated electron barriers were compared with 84 published values, for cleanly laid metals and a few silicides on 16 semiconductors, and their difference between two semiconductors under one contact was 0.42 eV off (root mean square), or 0.38 eV without two partly finished cases. Diamond, SiC, GaN and ZnO were then set aside, as their barriers had been 0.6 to 1.2 eV off in separate checks of changing the contact, and on the other eleven it was 0.30 eV off, against 0.58 eV for predicting none, with barriers that were 0.16 eV too low on average, and nearly 0.4 eV on ZnS, ZnTe and CdTe. The difference between two contacts on one III–V crystal was worse than predicting none, and so was that between two nitrides or other such compounds on Si or Ge. On Ge, counting a later comparison, six of the seven contacts that were calculated under 0.35 eV measure 0.49 to 0.60. The ordered alloys, InAs, GaSb, AlSb, AlP, BP, BAs, BeTe, CdSe, the polar faces of CdS, compound contacts on any of these but Si and Ge, hole barriers, interface energies and the effect of changing the face are unchecked.", "properties": {"electron barrier": {"bar": "missed, with an error in a change of 0.42 eV, against a bar of 0.40 and 1.50 for predicting no change, once two partly finished cases are counted", "least_change_taken_as_resolved": "0.45 eV"}}, "failed": {"a barrier's change between two contacts on one III–V crystal": "an error in a change of 0.22 eV, against a bar of 0.40 and 0.17 for predicting no change", "a barrier's change between two nitrides or other such compounds on Si or Ge": "an error in a change of 0.36 eV, against a bar of 0.40 and 0.26 for predicting no change"}}, "notes": ["every interface is clean and at 0 K; the search lets the outer 3 to 4 Å of each crystal mix, which for a reactive metal can take up most or all of the contact, as that may be only 11 Å thick", "the search is short and can miss the lowest arrangement, and the barriers have no image lowering or band bending", "the k-mesh is shifted to leave out the zone's centre, so states at a band's very edge aren't sampled; a negative barrier means that the Fermi level lies in the band, and its size is rough", "VASP supplied the band edges' small steps from the k-mesh to the true extrema, and the spin–orbit shift"], "caution": "Some of these results are doubtful; see the notes after them.", "electron_barrier_eV": 0.24, "hole_barrier_eV": 1.01, "hse06_band_gap_eV": 1.24, "interface_energy_J_per_m2": -0.29, "interface_energy_with_no_reservoir_J_per_m2": 0.62, "values_are": "means over the cells", "cells_without_a_result": 0, "barrier_standard_error_eV": 0.15, "barrier_standard_error_is": "from the difference between a cell's two interfaces", "chemical_potentials_against_the_elements_eV": {"Cd": -0.57, "Te": -0.57, "Sc": -0.86, "Si": -0.51}, "cells": [{"contact_face": "(0001)", "contact_strains_percent": [4.1, 0.2], "area_angstrom2": 107.6, "formula": "Cd34Sc36Si45Te42", "electron_barrier_eV": 0.24, "hole_barrier_eV": 1.01, "interface_energy_J_per_m2": -0.29, "rough_electron_barriers_at_the_semiconductors_upper_and_lower_faces_from_the_field_in_its_middle_eV": [0.38, 0.09], "k_mesh": [4, 2, 1], "largest_force_eV_per_angstrom": 0.053, "relaxation_settled": true, "thickest_mixed_layer_angstrom": 0.0, "contact_atoms": 81, "contact_atoms_over_3.6_angstrom_from_the_semiconductors": 63, "structure_from_the_learned_potential": {"lattice_angstrom": [[4.639, 4.639, 0.0], [-13.917, 9.278, 0.0], [1.82, 2.673, 38.718]], "species": ["Si", "Si", "Si", "Si", "Si", "Si", "Si", "Si", "Si", "Si", "Si", "Si", "Si", "Si", "Si", "Sc", "Sc", "Sc", "Sc", "Sc", "Sc", "Sc", "Sc", "Sc", "Te", "Te", "Te", "Te", "Te", "Te", "Cd", "Cd", "Cd", "Cd", "Cd", "Te", "Te", "Te", "Te", "Te", "Cd", "Cd", "Cd", "Cd", "Cd", "Te", "Te", "Te", "Te", "Te", "Cd", "Cd", "Cd", "Cd", "Cd", "Te", "Te", "Te", "Te", "Te", "Cd", "Cd", "Cd", "Cd", "Cd", "Te", "Te", "Te", "Te", "Te", "Cd", "Cd", "Cd", "Cd", "Cd", "Te", "Te", "Te", "Te", "Te", "Cd", "Cd", "Cd", "Cd", "Cd", "Te", "Te", "Te", "Te", "Te", "Cd", "Cd", "Cd", "Cd", "Te", "Te", "Te", "Te", "Te", "Te", "Sc", "Sc", "Sc", "Sc", "Sc", "Sc", "Sc", "Sc", "Sc", "Si", "Si", "Si", "Si", "Si", "Si", "Si", "Si", "Si", "Si", "Si", "Si", "Si", "Si", "Si", "Sc", "Sc", "Sc", "Sc", "Sc", "Sc", "Sc", "Sc", "Sc", "Si", "Si", "Si", "Si", "Si", "Si", "Si", "Si", "Si", "Si", "Si", "Si", "Si", "Si", "Si", "Sc", "Sc", "Sc", "Sc", "Sc", "Sc", "Sc", "Sc", "Sc"], "cartesian_positions_angstrom": [[-5.978, 9.027, -15.59], [-1.949, 8.522, -15.55], [-9.638, 8.033, -15.56], [-12.182, 10.559, -15.52], [-2.411, 4.36, -15.504], [-3.42, 6.526, -15.522], [0.233, 7.548, -15.49], [-8.63, 5.855, -15.537], [2.765, 4.96, -15.486], [-8.159, 9.988, -15.524], [-5.867, 6.598, -15.514], [-12.053, 8.146, -15.496], [-10.232, 12.028, -15.471], [-0.429, 2.309, -15.434], [0.337, 5.113, -15.416], [-7.61, 7.637, -13.734], [-4.015, 8.493, -13.716], [-4.762, 4.943, -13.663], [-1.431, 6.292, -13.649], [-2.472, 2.323, -13.631], [-6.345, 11.028, -13.657], [1.381, 3.301, -13.621], [-10.173, 9.985, -13.605], [-9.121, 13.715, -13.544], [-8.473, 11.457, -11.85], [-6.003, 8.691, -11.688], [-12.202, 10.526, -11.618], [-2.31, 4.461, -11.599], [-1.989, 8.697, -11.606], [2.279, 5.054, -11.5], [-9.504, 7.945, -11.268], [0.014, 4.536, -9.756], [-4.458, 4.54, -9.7], [-9.371, 13.777, -9.65], [-4.217, 9.157, -9.5], [-9.258, 7.043, -8.434], [0.04, 6.866, -8.155], [0.025, 2.284, -8.13], [-4.59, 6.807, -8.081], [-9.307, 11.386, -8.252], [-7.021, 11.625, -6.636], [-2.244, 6.949, -6.474], [-7.063, 6.991, -6.566], [2.448, 2.331, -6.532], [-2.265, 2.312, -6.496], [-11.598, 9.278, -4.92], [-2.32, 9.278, -4.92], [-6.959, 9.278, -4.92], [2.32, 4.639, -4.92], [-2.32, 4.639, -4.92], [-4.639, 9.278, -3.28], [0.0, 4.639, -3.28], [-4.639, 4.639, -3.28], [-9.278, 9.278, -3.28], [0.0, 0.0, -3.28], [-9.278, 6.959, -1.64], [0.0, 6.959, -1.64], [-4.639, 6.959, -1.64], [-9.278, 11.598, -1.64], [0.0, 2.32, -1.64], [-2.32, 6.959, 0.0], [2.32, 2.32, 0.0], [-2.32, 2.32, 0.0], [-6.959, 6.959, 0.0], [-6.959, 11.598, 0.0], [-2.32, 9.278, 1.64], [2.32, 4.639, 1.64], [-2.32, 4.639, 1.64], [-6.959, 9.278, 1.64], [-11.598, 9.278, 1.64], [0.0, 4.639, 3.28], [-9.278, 9.278, 3.28], [0.0, 0.0, 3.28], [-4.639, 4.639, 3.28], [-4.639, 9.278, 3.28], [0.0, 6.959, 4.92], [-9.278, 11.598, 4.92], [0.0, 2.32, 4.92], [-4.639, 6.959, 4.92], [-9.278, 6.959, 4.92], [2.321, 2.266, 6.672], [-6.962, 6.902, 6.495], [-6.961, 11.843, 6.588], [-2.316, 2.155, 6.505], [-2.32, 6.934, 6.5], [-6.829, 9.269, 8.038], [2.496, 4.653, 8.243], [-2.394, 4.595, 8.11], [-2.378, 9.234, 8.189], [-11.762, 9.298, 8.457], [0.052, 4.748, 9.443], [-9.222, 9.14, 9.469], [-4.668, 4.618, 9.696], [-4.692, 9.138, 9.834], [-8.767, 6.834, 11.534], [-0.524, 7.086, 11.616], [-4.726, 6.781, 11.608], [-7.86, 10.638, 11.666], [-0.275, 2.996, 11.684], [3.459, 4.003, 11.729], [-5.78, 10.354, 13.639], [1.893, 2.742, 13.671], [-8.556, 12.561, 13.667], [-2.854, 7.547, 13.66], [-1.451, 1.385, 13.686], [-6.81, 6.49, 13.657], [-0.626, 4.989, 13.695], [-9.089, 9.041, 13.668], [-4.189, 4.21, 13.687], [-11.002, 8.046, 15.411], [-13.0, 10.076, 15.438], [-10.251, 10.824, 15.435], [-4.017, 9.275, 15.442], [-6.787, 8.524, 15.465], [-2.5, 3.121, 15.511], [1.383, 5.001, 15.526], [-6.212, 4.555, 15.514], [-2.583, 5.555, 15.529], [-4.757, 6.548, 15.518], [-0.584, 7.021, 15.562], [-8.79, 7.06, 15.541], [-7.805, 10.692, 15.562], [-0.079, 3.002, 15.593], [3.547, 3.99, 15.608], [-0.629, 4.98, 17.481], [-8.363, 12.702, 17.432], [-6.803, 6.512, 17.434], [-1.479, 1.412, 17.476], [-9.231, 9.119, 17.42], [-2.976, 7.598, 17.439], [-4.18, 4.17, 17.46], [1.972, 2.559, 17.45], [-5.735, 10.299, 17.424], [-4.776, 6.534, 19.354], [1.391, 4.974, 19.393], [-10.989, 8.049, 19.339], [-2.592, 5.567, 19.379], [3.567, 4.0, 19.375], [-8.794, 7.095, 19.334], [-0.05, 2.992, 19.392], [-7.789, 10.714, 19.34], [-6.212, 4.546, 19.36], [-13.008, 10.075, 19.366], [-6.815, 8.536, 19.336], [-0.602, 7.003, 19.386], [-2.45, 3.158, 19.395], [-10.19, 10.877, 19.35], [-3.981, 9.336, 19.346], [-0.627, 4.971, 21.314], [-8.382, 12.684, 21.27], [-6.814, 6.515, 21.25], [-1.471, 1.403, 21.322], [-9.208, 9.121, 21.254], [-2.974, 7.598, 21.277], [-4.182, 4.172, 21.305], [1.975, 2.572, 21.29], [-5.75, 10.315, 21.258]]}, "structure_relaxed_in_r2scan": {"lattice_angstrom": [[4.639, 4.639, 0.0], [-13.917, 9.278, 0.0], [1.822, 2.674, 38.676]], "species": ["Si", "Si", "Si", "Si", "Si", "Si", "Si", "Si", "Si", "Si", "Si", "Si", "Si", "Si", "Si", "Sc", "Sc", "Sc", "Sc", "Sc", "Sc", "Sc", "Sc", "Sc", "Te", "Te", "Te", "Te", "Te", "Te", "Cd", "Cd", "Cd", "Cd", "Cd", "Te", "Te", "Te", "Te", "Te", "Cd", "Cd", "Cd", "Cd", "Cd", "Te", "Te", "Te", "Te", "Te", "Cd", "Cd", "Cd", "Cd", "Cd", "Te", "Te", "Te", "Te", "Te", "Cd", "Cd", "Cd", "Cd", "Cd", "Te", "Te", "Te", "Te", "Te", "Cd", "Cd", "Cd", "Cd", "Cd", "Te", "Te", "Te", "Te", "Te", "Cd", "Cd", "Cd", "Cd", "Cd", "Te", "Te", "Te", "Te", "Te", "Cd", "Cd", "Cd", "Cd", "Te", "Te", "Te", "Te", "Te", "Te", "Sc", "Sc", "Sc", "Sc", "Sc", "Sc", "Sc", "Sc", "Sc", "Si", "Si", "Si", "Si", "Si", "Si", "Si", "Si", "Si", "Si", "Si", "Si", "Si", "Si", "Si", "Sc", "Sc", "Sc", "Sc", "Sc", "Sc", "Sc", "Sc", "Sc", "Si", "Si", "Si", "Si", "Si", "Si", "Si", "Si", "Si", "Si", "Si", "Si", "Si", "Si", "Si", "Sc", "Sc", "Sc", "Sc", "Sc", "Sc", "Sc", "Sc", "Sc"], "cartesian_positions_angstrom": [[-5.966, 9.02, -15.576], [-1.948, 8.52, -15.528], [-9.644, 8.041, -15.539], [-12.177, 10.551, -15.492], [-2.418, 4.373, -15.48], [-3.431, 6.55, -15.487], [0.25, 7.557, -15.449], [-8.658, 5.873, -15.531], [2.776, 4.972, -15.458], [-8.158, 9.976, -15.55], [-5.885, 6.591, -15.522], [-12.052, 8.142, -15.531], [-10.239, 12.039, -15.491], [-0.413, 2.32, -15.427], [0.356, 5.116, -15.409], [-7.61, 7.697, -13.772], [-4.025, 8.516, -13.716], [-4.785, 4.964, -13.669], [-1.422, 6.276, -13.66], [-2.459, 2.316, -13.637], [-6.341, 11.03, -13.695], [1.458, 3.295, -13.646], [-10.179, 9.988, -13.65], [-9.097, 13.739, -13.584], [-8.466, 11.44, -11.873], [-6.004, 8.667, -11.679], [-12.176, 10.509, -11.599], [-2.352, 4.471, -11.605], [-1.975, 8.656, -11.605], [2.258, 5.059, -11.475], [-9.531, 7.979, -11.278], [-0.007, 4.516, -9.783], [-4.478, 4.538, -9.708], [-9.35, 13.74, -9.73], [-4.224, 9.168, -9.533], [-9.261, 7.046, -8.428], [0.027, 6.852, -8.15], [0.017, 2.256, -8.14], [-4.596, 6.814, -8.081], [-9.302, 11.388, -8.243], [-7.022, 11.62, -6.642], [-2.256, 6.951, -6.489], [-7.061, 6.988, -6.58], [2.434, 2.334, -6.548], [-2.27, 2.313, -6.518], [-11.598, 9.278, -4.92], [-2.32, 9.278, -4.92], [-6.959, 9.278, -4.92], [2.32, 4.639, -4.92], [-2.32, 4.639, -4.92], [-4.639, 9.278, -3.28], [0.0, 4.639, -3.28], [-4.639, 4.639, -3.28], [-9.278, 9.278, -3.28], [0.0, 0.0, -3.28], [-9.278, 6.959, -1.64], [0.0, 6.959, -1.64], [-4.639, 6.959, -1.64], [-9.278, 11.598, -1.64], [0.0, 2.32, -1.64], [-2.32, 6.959, 0.0], [2.32, 2.32, 0.0], [-2.32, 2.32, 0.0], [-6.959, 6.959, 0.0], [-6.959, 11.598, 0.0], [-2.32, 9.278, 1.64], [2.32, 4.639, 1.64], [-2.32, 4.639, 1.64], [-6.959, 9.278, 1.64], [-11.598, 9.278, 1.64], [0.0, 4.639, 3.28], [-9.278, 9.278, 3.28], [0.0, 0.0, 3.28], [-4.639, 4.639, 3.28], [-4.639, 9.278, 3.28], [0.0, 6.959, 4.92], [-9.278, 11.598, 4.92], [0.0, 2.32, 4.92], [-4.639, 6.959, 4.92], [-9.278, 6.959, 4.92], [2.318, 2.283, 6.679], [-6.962, 6.902, 6.513], [-6.959, 11.829, 6.601], [-2.322, 2.169, 6.512], [-2.32, 6.933, 6.521], [-6.833, 9.267, 8.043], [2.51, 4.662, 8.23], [-2.391, 4.595, 8.116], [-2.385, 9.235, 8.191], [-11.741, 9.305, 8.449], [0.07, 4.722, 9.459], [-9.218, 9.145, 9.525], [-4.676, 4.613, 9.725], [-4.703, 9.145, 9.873], [-8.756, 6.831, 11.526], [-0.536, 7.101, 11.634], [-4.709, 6.773, 11.624], [-7.869, 10.635, 11.66], [-0.324, 3.026, 11.692], [3.432, 3.982, 11.73], [-5.791, 10.414, 13.675], [1.885, 2.762, 13.714], [-8.594, 12.53, 13.696], [-2.844, 7.55, 13.689], [-1.394, 1.36, 13.724], [-6.815, 6.514, 13.669], [-0.584, 4.991, 13.722], [-9.072, 9.061, 13.71], [-4.176, 4.188, 13.718], [-11.005, 8.04, 15.432], [-13.025, 10.078, 15.466], [-10.266, 10.82, 15.469], [-4.017, 9.29, 15.453], [-6.808, 8.539, 15.481], [-2.511, 3.085, 15.534], [1.404, 4.983, 15.56], [-6.212, 4.581, 15.495], [-2.562, 5.539, 15.512], [-4.749, 6.548, 15.525], [-0.607, 7.03, 15.571], [-8.783, 7.064, 15.523], [-7.814, 10.707, 15.556], [-0.091, 3.003, 15.581], [3.56, 3.974, 15.609], [-0.644, 4.963, 17.458], [-8.377, 12.683, 17.422], [-6.816, 6.499, 17.403], [-1.439, 1.403, 17.466], [-9.185, 9.104, 17.398], [-2.944, 7.594, 17.412], [-4.185, 4.203, 17.438], [1.953, 2.607, 17.442], [-5.742, 10.336, 17.403], [-4.772, 6.537, 19.344], [1.392, 4.966, 19.384], [-10.98, 8.053, 19.332], [-2.582, 5.554, 19.372], [3.576, 3.986, 19.364], [-8.779, 7.076, 19.324], [-0.07, 3.009, 19.388], [-7.791, 10.726, 19.325], [-6.214, 4.557, 19.346], [-13.028, 10.087, 19.36], [-6.824, 8.538, 19.324], [-0.609, 7.006, 19.376], [-2.484, 3.128, 19.382], [-10.208, 10.856, 19.339], [-4.0, 9.31, 19.33], [-0.636, 4.967, 21.328], [-8.408, 12.655, 21.256], [-6.816, 6.5, 21.25], [-1.432, 1.404, 21.323], [-9.162, 9.109, 21.236], [-2.94, 7.595, 21.273], [-4.183, 4.202, 21.305], [1.962, 2.614, 21.272], [-5.755, 10.348, 21.246]]}}], "notes_on_the_results": {"notes": ["in cell 1 the two interfaces together are rich in the semiconductor's anions, as the search could choose among a face's endings and add atoms; a real contact with fewer to draw on could have another barrier", "at electron barriers under 0.12 eV the Fermi level is inside r²SCAN's own conduction band, whose electrons may hold the barrier up", "a negative interface energy may mean that the two crystals gain by reacting, or may come from where a free chemical potential was put in its range. The barrier is that of the arrangements found, and another search could give a different one", "the search could add or remove atoms at the chemical potentials given, as if from a reservoir, and the interface energy includes what that gained; had the two crystals been their only source, with pure elements left over, the same cells would give 0.62 J/m², or less if those elements reacted in turn", "the calculated gap is 0.2 to 0.4 eV narrower than the measured one"]}, "run_times": ["structure search with the learned potential PET-MAD, 3 runs (130 to 157 atoms): 495 to 796 s each on 16 vCPUs (AMD EPYC, Intel Xeon).", "r²SCAN relaxation in our DFT code (157 atoms): 248 s on 16 vCPUs (Intel Xeon).", "r²SCAN single point in our DFT code (157 atoms): 245 s on 60 vCPUs (Intel Xeon)."]}